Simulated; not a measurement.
{"formula": "Fe2NiGa", "space_group": "P4/mmm", "property": "magnetocrystalline anisotropy and orbital moments", "method": {"name": "r²SCAN with spin–orbit coupling, in the projected form, by second variation, summed by tetrahedra, without the spins' canting", "program": "dft", "known_error": "On 20 ferromagnetic metals in our tests, given their measured structures and orders, it had the measured easy direction for 16 and the anisotropy constant within a factor of two for 10, but another order can reverse its sign. r²SCAN has no unique form for spins that can tilt. On 60 random magnets with small cells, in the DFT code but with smearing, older PAW data and coarser k-meshes, the spin–orbit part in its multicollinear form, which we trust less, differed from the projected form's by a median of 21%, and had the other sign for 6."}, "notes": ["The anisotropy field is 2K/M, the magnetic hardness is √(K/μ₀M²), and the bound on the energy product is for a coercivity as large as that field.", "The anisotropy is for 0 K, and includes the dipolar energy. We haven't tested the orbital moments against measurements.", "The remaining notes are on the crystal's structure and ground state.", "r²SCAN puts the magnetic metals Cr, Fe and Co too low in energy beside many of their compounds, so one that has been made can seem unstable, most of all where that element is among its competing phases.", "r²SCAN can give a metal moments that are too large, or that the real one lacks, and can choose the wrong order."], "caution": "The crystal's structure or ground state is in some doubt; see the notes after the results.", "structure": {"cell": {"a": 3.539, "c": 3.801}, "sites": [["Fe", "2e", 0, 0.5, 0.5], ["Ni", "1a", 0, 0, 0], ["Ga", "1c", 0.5, 0.5, 0]], "relaxed_in": "r²SCAN", "starting_structure": "a calculated one from the Alexandria database"}, "values": {"anisotropy_constant_MJ_per_m3": 0.57, "anisotropy_energy_meV_per_magnetic_atom": 0.085, "easy_axis": "c", "direction_is_clear_of_the_k_point_error": true, "anisotropy_field_T": 1.1, "magnetic_hardness_parameter": 0.62, "bound_on_the_energy_product_kJ_per_m3": 374, "spin_magnetisation_T": 1.37, "orbital_moments_μB": {"spins along c": {"Fe": 0.049, "Ni": 0.021}, "spins along a": {"Fe": 0.048, "Ni": 0.036}}}, "measured": ["Measured on Fe2NiGa (inverse Heusler, Hg2CuTi type, F-43m): saturation moment per atom 1.222 μB (SQUID magnetometry)."], "ground_state": {"method": "r²SCAN", "program": "dft", "energy_above_hull_meV_per_atom": 38, "magnetic_order": "ferromagnetic"}, "notes_on_the_results": {"notes": ["Spin–orbit coupling is added to the collinear state by second variation. In r²SCAN the spin moments within atomic spheres are Fe 2.78, Ni 0.41, Ga −0.10 μB. The magnetic atoms are taken to be those of Fe.", "The easy axis is c. Spins at right angles to it, along a, cost 0.085 meV per magnetic atom more, so K = 0.57 MJ/m³, to within about 0.02 from the k-points and how they are summed.", "In meV per magnetic atom, the energy along a less that along c is made of +0.143 from spin–orbit coupling in second variation with smearing, +0.002 from removing the smearing and −0.059 from the dipolar fields between the atoms (without a sample's shape). Half the change in each element's spin–orbit energy is Fe +0.200, Ni −0.064, Ga +0.006. That splits what two elements cause together equally between them, and would add up to the first part if second order were exact.", "Orbital moments are means over a site's atoms, projected on orthogonalised (Löwdin) atomic orbitals, in second variation, and positive where parallel to the atom's spin.", "The dipolar part is summed over the spin density of the run without spin–orbit coupling. It leaves out each atom's field on itself, taking an atom to be all the points that lie nearest to it. With touching spheres as the atoms, it would be −0.058 meV per magnetic atom, in place of −0.059.", "In its projected form, r²SCAN sees the spin density only along the direction that is being tested, so a tilt of the spins away from that direction has no exchange field. Symmetry lets the spins cant when they lie along some of these directions. The projected form leaves out the energy of that canting, which can exceed the whole anisotropy, and reverse its sign.", "The finest k-mesh has 6,912 points. The directions' energies are summed on it by tetrahedra, which have no smearing but converge more slowly with the k-mesh. The density, the spin and orbital moments and the elements' shares have a Gaussian smearing of 0.1 eV. The PAW data and the cutoff, of 561 eV, are the defaults of the DFT code.", "The remaining notes are on the crystal's structure and ground state.", "Another structure of this formula, one from OQMD in space group F-43m, lies 10 meV per atom below the crystal."]}, "run_times": {"this_property": ["r²SCAN single point (4 atoms, 864 k-points, spin-polarised): 10 s on 4 vCPUs (Intel Xeon).", "NumPy and SciPy, dipolar sum over the spin density: 1 s on 4 vCPUs (Intel Xeon).", "r²SCAN single point with force-theorem magnetic anisotropy, continued from the converged state (4 atoms, 864 k-points, 6,912-point k-mesh for the non-self-consistent bands, spin-polarised): 72 s on 4 vCPUs (Intel Xeon).", "Together these used 5.5 vCPU-minutes."]}}